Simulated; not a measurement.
{"formula": "Na2AgSb", "space_group": "Cmcm", "property": "phonon spectrum", "method": {"name": "harmonic phonons by finite displacements in r²SCAN+rVV10", "program": "The DFT code for the forces and phonopy 4.13 for the dynamical matrices, with our own scripts for the force constants, their interpolation and the sums", "known_error": "In our tests of r²SCAN on insulators without moments, the highest optical frequency at Γ, without any longitudinal shift, was typically 1.3% from the measured one (91 crystals) and the entropy at 298 K 1.2% (62), with nine in ten within about 6 and 4%, but one soft polar mode was 30% too low. Those tests had phonopy's usual interpolation, and not this one, which hasn't been tested against measurement. It's least sure for the softest sound waves, which it can make too stiff or too soft, and so for the displacements, above all in layers, chains or molecules."}, "notes": ["The force constants are from frozen waves at 6 distinct wavevectors, on a superlattice that is at least 11 Å across.", "The LO–TO splitting is from Born charges and ε∞ found by perturbation theory with r²SCAN.", "The optical frequencies at Γ are without the shift of the longitudinal modes.", "The sums over the modes are given whether or not the crystal survives to each temperature, and leave out anharmonicity and thermal expansion.", "An instability between the calculated wavevectors could be missed, as could a weak one to a uniform strain.", "The Debye temperature is that of a Debye spectrum with the same mean frequency, and can lie far from the usual one, which rests on the sound waves.", "Wavevectors q are in the reciprocal axes of the conventional cell.", "The values leave out spin–orbit coupling.", "The remaining notes are on the crystal's structure and ground state.", "Without spin–orbit coupling, a narrow gap in r²SCAN+rVV10 of a compound of Sb, Te, Hg or Tl can be too wide as well as too narrow."], "caution": "The crystal's structure or ground state is in some doubt; see the notes after the results.", "structure": {"cell": {"a": 9.162, "b": 7.866, "c": 5.701}, "sites": [["Na", "8g", 0.1776, 0.3509, 0.25], ["Ag", "4a", 0, 0, 0], ["Sb", "4c", 0, 0.7084, 0.25]], "relaxed_in": "r²SCAN+rVV10", "starting_structure": "a measured one from the Crystallography Open Database"}, "values": {"has_imaginary_modes": false, "highest_frequency_cm-1": 218, "optical_frequencies_at_gamma_cm-1": [50, 54, 62, 74, 92, 97, 101, 106, 112, 114, 117, 118, 133, 138, 161, 162, 163, 165, 174, 195, 211], "highest_longitudinal_frequency_at_gamma_cm-1": 218, "frequencies_at_zone_boundary_cm-1": {"q = (1, 0, 0)": [35, 36, 45, 52, 54, 58, 82, 88, 89, 91, 101, 114, 119, 128, 135, 138, 148, 150, 158, 158, 165, 185, 207, 209], "q = (1/2, 1/2, 0)": [38, 44, 52, 52, 59, 67, 76, 77, 94, 100, 104, 112, 113, 122, 125, 146, 147, 151, 151, 165, 166, 187, 191, 212], "q = (0, 0, 1/2)": [40, 40, 54, 54, 69, 69, 88, 88, 91, 91, 96, 96, 124, 124, 125, 125, 144, 144, 171, 171, 173, 173, 203, 203], "q = (1/2, 1/2, 1/2)": [47, 47, 50, 50, 75, 75, 83, 83, 91, 91, 104, 104, 118, 118, 129, 129, 138, 138, 167, 167, 191, 191, 194, 194], "q = (1, 0, 1/2)": [49, 49, 58, 58, 75, 75, 88, 88, 95, 95, 99, 99, 119, 119, 124, 124, 147, 147, 156, 156, 188, 188, 194, 194]}, "dispersion_cm-1": {"(ζ, 0, 0)": {"ζ = 0": [0, 0, 0, 50, 54, 62, 74, 92, 97, 101, 106, 112, 114, 117, 123, 133, 138, 161, 162, 163, 174, 192, 195, 211], "ζ = 1/4*": [13, 15, 30, 50, 54, 66, 73, 90, 94, 104, 105, 110, 115, 121, 123, 133, 139, 155, 161, 163, 180, 184, 200, 210], "ζ = 1/2*": [25, 27, 46, 53, 53, 64, 80, 89, 90, 98, 104, 111, 116, 126, 128, 134, 141, 148, 161, 163, 173, 185, 204, 208], "ζ = 3/4*": [33, 34, 51, 52, 53, 56, 84, 89, 92, 92, 99, 114, 118, 128, 134, 135, 144, 148, 159, 163, 164, 186, 207, 207], "ζ = 1": [35, 36, 45, 52, 54, 58, 82, 88, 89, 91, 101, 114, 119, 128, 135, 138, 148, 150, 158, 158, 165, 185, 207, 209]}, "(0, ζ, 0)": {"ζ = 0": [0, 0, 0, 50, 54, 62, 74, 92, 97, 106, 107, 112, 117, 118, 132, 133, 138, 161, 162, 163, 165, 174, 195, 218], "ζ = 1/4*": [15, 23, 35, 51, 54, 61, 80, 89, 91, 105, 110, 112, 114, 115, 125, 139, 148, 156, 159, 165, 166, 177, 193, 217], "ζ = 1/2*": [29, 37, 51, 53, 57, 59, 80, 87, 89, 99, 104, 108, 113, 124, 126, 148, 148, 151, 154, 164, 167, 182, 193, 214], "ζ = 3/4*": [38, 40, 43, 53, 55, 59, 79, 86, 92, 93, 102, 114, 114, 130, 133, 140, 147, 151, 155, 160, 166, 184, 202, 210], "ζ = 1": [35, 36, 45, 52, 54, 58, 82, 88, 89, 91, 101, 114, 119, 128, 135, 138, 148, 150, 158, 158, 165, 185, 207, 209]}, "(0, 0, ζ)": {"ζ = 0": [0, 0, 0, 50, 54, 62, 74, 92, 97, 101, 112, 114, 117, 118, 119, 133, 138, 162, 163, 165, 174, 174, 195, 211], "ζ = 1/8*": [12, 17, 27, 52, 53, 63, 74, 91, 94, 105, 110, 114, 114, 117, 118, 132, 141, 161, 164, 166, 173, 175, 196, 210], "ζ = 1/4*": [23, 32, 50, 51, 57, 64, 73, 89, 92, 105, 106, 106, 116, 117, 119, 131, 145, 155, 167, 169, 171, 176, 198, 208], "ζ = 3/8*": [32, 44, 46, 58, 66, 72, 73, 88, 92, 97, 99, 101, 118, 122, 123, 128, 146, 147, 170, 171, 171, 175, 200, 206], "ζ = 1/2": [40, 40, 54, 54, 69, 69, 88, 88, 91, 91, 96, 96, 124, 124, 125, 125, 144, 144, 171, 171, 173, 173, 203, 203]}}, "density_of_states": {"bin_width_cm-1": 20, "percent_of_modes": [0, 3, 16, 8, 15, 15, 10, 11, 9, 9, 4]}, "mean_frequency_cm-1": 115, "mean_frequency_by_element_cm-1": {"Na": 133, "Ag": 90, "Sb": 102}, "debye_temperature_of_the_mean_frequency_K": 220, "widest_gap_cm-1": 0, "zero_point_energy_meV_per_atom": 21.3, "vibrational_free_energy_meV_per_atom": {"50 K": 20, "100 K": 13, "200 K": -14, "298 K": -53, "600 K": -217, "1000 K": -494}, "vibrational_entropy_J_per_K_mol_atoms": {"50 K": 7.1, "100 K": 18.2, "200 K": 33.3, "298 K": 42.8, "600 K": 60.0, "1000 K": 72.7}, "isochoric_heat_capacity_J_per_K_mol_atoms": {"50 K": 11.8, "100 K": 19.6, "200 K": 23.4, "298 K": 24.2, "600 K": 24.8, "1000 K": 24.9}, "isochoric_specific_heat_at_298_K_J_per_g_K": 0.351, "mean_on_site_force_constant_N_per_m": {"Na": 26, "Ag": 72, "Sb": 91}, "rms_displacement_along_one_axis_at_298_K_Å": {"Na": 0.162, "Ag": 0.143, "Sb": 0.114}, "rms_displacement_along_one_axis_at_0_K_Å": {"Na": 0.078, "Ag": 0.049, "Sb": 0.042}, "rms_displacement_by_axis_at_298_K_Å": {"Na": {"a": 0.148, "b": 0.179, "c": 0.158}, "Ag": {"a": 0.173, "b": 0.133, "c": 0.116}, "Sb": {"a": 0.122, "b": 0.105, "c": 0.114}}}, "ground_state": {"method": "r²SCAN+rVV10", "program": "dft", "energy_above_hull_meV_per_atom": 0, "magnetic_order": "none"}, "notes_on_the_results": {"notes": ["For the interpolation, each force constant, apart from the dipoles' part, which is summed by Ewald's method, is shared among its pair's periodic images, with weights that fall as the seventh power of their distance, and the shares are then adjusted to meet Born and Huang's conditions of rotational invariance and zero stress. That leaves the modes at the superlattice's own wavevectors as they were calculated.", "The zone's boundary is listed only where a wave doubles the cell. The softest mode there has 79% of its kinetic energy on Ag and 20% on Sb, and moves the atoms mostly along c. Ag moves furthest.", "The spectrum has no gap wider than 6 cm⁻¹.", "The dispersion's lines are in the reciprocal axes of the conventional cell, and run from Γ up to the wave that doubles the primitive cell. A point with * is interpolated, which is least sure for the lowest branches, and can make a real mode imaginary, or an imaginary one real. At ζ = 0 the longitudinal modes have their shift for that direction.", "The remaining notes are on the crystal's structure and ground state.", "Learned potentials relaxed some other structures of this formula and put them higher, and DFT didn't calculate them, so one may still be lower."]}, "run_times": {"this_property": ["r²SCAN+rVV10 single point (8 atoms, 288 k-points): 21 s on 4 vCPUs (AMD EPYC).", "r²SCAN+rVV10 single point, 38 runs: from 18 s (8 atoms, 288 k-points) to 39 s (16 atoms, 144 k-points) on 16 vCPUs (AMD EPYC), summing to 18 min.", "r²SCAN DFPT permittivity and Born charges with their ground state (8 atoms, 120 k-points, 9×9×9 k-mesh for the density and further k-points of its own for the field's response): 2.1 min on 16 vCPUs (AMD EPYC).", "phonopy, phonon spectrum and thermal properties from given force constants (8 atoms): 2 s on 4 vCPUs (AMD EPYC).", "phonopy, phonon spectrum and thermal properties from given force constants (8 atoms): 8 s on 1 vCPU (Intel Xeon).", "phonopy, phonon density of states from given force constants (8 atoms): 2 s on 1 vCPU (Intel Xeon).", "phonopy, phonon dispersion from given force constants (8 atoms): 1 s on 1 vCPU (Intel Xeon).", "Together these used 5.3 vCPU-hours."]}}